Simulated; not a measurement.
{"material": "amorphous Co₈₁Hf₁₀Ta₉", "nominal_atomic_percent": {"Co": 81.0, "Hf": 10.0, "Ta": 9.0}, "how_its_cells_were_made": "The learned potential PET-OMat-S 1.0 cooled 4 melts of about 100 atoms (starting temperature 1800 to 2300 K) at 15 to 18 K/ps, with its pressure corrected to DFT's, to 45% of their starting temperature, and then to 300 K in a few ps. VASP, in r²SCAN at one k-point, with collinear spin from a ferromagnetic start, then relaxed each glass's atoms and volume at 0 K. So fast a quench leaves more disorder than a real glass has, and the composition may really crystallise or unmix.", "cell": "Number 2 of 4. One cell's values scatter about the glass's.", "atoms_in_the_cell": {"Co": 81, "Hf": 10, "Ta": 9}, "structure": {"method": "A learned potential's quench, relaxed in r²SCAN by VASP.", "cubic_cell_side_angstrom": 10.75, "positions_angstrom": {"Co": [[9.19, 8.25, 8.64], [5.93, 6.71, 4.67], [9.11, 3.34, 3.8], [9.52, 10.6, 7.75], [2.25, 9.29, 9.75], [3.31, 3.68, 5.83], [5.92, 7.62, 6.99], [8.93, 2.48, 1.61], [5.93, 0.16, 5.78], [6.7, 5.74, 10.6], [2.45, 6.68, 9.36], [3.9, 9.21, 1.55], [5.05, 6.49, 8.79], [3.12, 0.94, 2.26], [9.97, 5.79, 3.93], [5.47, 0.89, 1.7], [10.36, 9.06, 6.21], [1.98, 5.61, 4.66], [7.58, 6.03, 8.4], [5.18, 10.31, 3.58], [2.95, 0.75, 8.72], [0.34, 7.71, 10.26], [2.58, 3.73, 3.41], [10.1, 0.57, 0.36], [9.91, 5.95, 8.25], [9.1, 9.06, 0.59], [5.98, 4.05, 9.1], [2.45, 7.38, 0.9], [4.92, 4.52, 4.25], [6.83, 7.99, 9.5], [7.45, 7.53, 1.22], [0.78, 7.8, 7.95], [4.11, 2.29, 10.68], [6.02, 5.49, 2.32], [1.7, 5.66, 2.15], [9.11, 4.56, 6.23], [0.98, 10.26, 4.08], [4.0, 10.73, 10.68], [10.34, 7.0, 1.72], [6.12, 9.54, 0.45], [5.17, 7.19, 0.86], [0.42, 1.3, 8.72], [3.31, 8.01, 7.57], [10.72, 9.86, 9.57], [1.78, 2.33, 7.01], [8.49, 10.58, 5.54], [7.55, 5.02, 4.35], [5.68, 8.17, 2.85], [3.83, 6.33, 5.96], [7.58, 9.22, 7.25], [9.82, 1.26, 4.39], [0.12, 4.15, 2.36], [3.03, 9.17, 3.64], [7.36, 1.04, 3.3], [2.21, 3.34, 1.14], [1.75, 1.0, 0.08], [4.58, 8.57, 5.3], [8.93, 6.72, 10.38], [4.45, 3.32, 2.12], [6.73, 3.25, 3.07], [1.96, 8.26, 5.66], [10.72, 2.87, 0.06], [6.94, 8.99, 4.79], [1.41, 10.0, 7.66], [10.52, 3.68, 8.29], [4.18, 8.25, 10.0], [6.08, 1.03, 9.81], [2.07, 1.66, 4.53], [1.23, 7.57, 3.48], [9.62, 2.1, 6.84], [7.82, 3.52, 7.88], [7.92, 10.16, 9.54], [0.46, 0.63, 6.11], [9.48, 0.03, 2.52], [3.87, 4.53, 8.25], [7.5, 9.54, 2.54], [7.31, 0.88, 7.6], [7.72, 0.55, 0.9], [7.89, 7.11, 3.35], [0.16, 6.71, 5.74], [8.68, 4.36, 10.03]], "Hf": [[5.17, 9.85, 8.3], [1.1, 9.56, 1.5], [3.89, 5.11, 0.23], [8.39, 7.04, 6.04], [6.57, 3.14, 0.58], [4.82, 2.15, 7.58], [5.97, 4.96, 6.61], [7.38, 2.44, 5.54], [3.2, 10.71, 5.97], [1.65, 5.36, 7.32]], "Ta": [[0.66, 1.76, 2.43], [2.15, 3.11, 9.34], [8.57, 5.08, 1.74], [0.48, 3.55, 5.11], [3.74, 6.63, 3.18], [0.5, 5.26, 10.57], [4.63, 1.98, 4.25], [9.75, 8.66, 3.78], [8.75, 1.88, 9.47]]}}, "density": {"method": "The volume that VASP's r²SCAN gave after the learned potential's quench.", "known_error": "Against 31 measured amorphous metals it was 3% high on average, and its root-mean-square error in a change was 9%.", "g_per_cm3": 10.9}}